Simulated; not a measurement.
{"formula": "FePd9In2", "space_group": "P4/mmm", "property": "altermagnetism and spin splitting", "method": {"name": "r²SCAN", "program": "dft", "known_error": "Its classing of a given order agreed with a second analysis for all 137 antiferromagnets in our tests, so it is as sure as the calculated order and structure."}, "notes": ["The remaining notes are on the crystal's structure and ground state.", "r²SCAN puts the magnetic metals Cr, Fe and Co too low in energy beside many of their compounds, so one that has been made can seem unstable, most of all where that element is among its competing phases.", "r²SCAN can give a metal moments that are too large, or that the real one lacks, and can choose the wrong order."], "caution": "The crystal's structure or ground state is in some doubt; see the notes after the results.", "values": {"is_altermagnet": false, "largest_spin_moment_within_a_sphere_μB": 3.57}, "structure": {"cell": {"a": 3.973, "c": 11.746}, "sites": [["Fe", "1a", 0, 0, 0], ["Pd", "1c", 0.5, 0.5, 0], ["Pd", "2e", 0, 0.5, 0.5], ["Pd", "2h", 0.5, 0.5, 0.328], ["Pd", "4i", 0, 0.5, 0.1559], ["In", "2g", 0, 0, 0.3296]], "relaxed_in": "r²SCAN", "starting_structure": "a calculated one, made by putting other elements into a structure from the Materials Project or the Crystallography Open Database and relaxing it with the learned potential PET-OMat"}, "ground_state": {"method": "r²SCAN", "program": "dft", "energy_above_hull_meV_per_atom": 22, "magnetic_order": "antiferromagnetic", "kind_of_order_is_decided_in_this_method": false}, "notes_on_the_results": {"notes": ["In the calculated order, spins are parallel out to 11.24 Å, and opposed in all of the Fe–Fe pairs at 11.75 Å and in none at 11.92 Å. The real crystal's pattern can be another.", "It isn't an altermagnet, since a translation takes one spin's atoms to the other's, which makes the two spins' bands the same at every k-point. None of the orders that were searched is one.", "The remaining notes are on the crystal's structure and ground state.", "The magnetic order is undecided, since the lowest states are too close to rank with confidence."]}}